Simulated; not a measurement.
{"step": "CCO* → CO* + C*", "face": "Mo(111)", "about": "Part of a network of reactions for the thermal atomic layer deposition of Mo on itself. The slab was cut from the crystal at rev-vdW-DF2's lattice (a = 3.149 Å), and is 9.7 Å thick, with its lowest 50% of atoms held. In rev-vdW-DF2 its surface energy is 8% above that of the lowest face that was tried, (110). In rev-vdW-DF2's tests of this slab with Cl, CO and an adatom, a finer k-mesh than the energies' moved an energy of adsorption by up to 0.03 eV (1.5%), a wider cell (where the site was the same) by 0.010 eV (0.6%), and more held layers by 0.06 eV (3.7%), where the percentages are of those energies' mean size.", "method": "Plane-wave PAW DFT in our DFT code. rev-vdW-DF2 made the structures and vibrations, from starts that learned potentials proposed, and r²SCAN+rVV10, optB88-vdW and RPBE are single points on those structures. optB88-vdW is close kin to rev-vdW-DF2, so their agreement shows little, and RPBE has no dispersion, so it binds large fragments too weakly. A star marks what is adsorbed. Each fragment is alone in its cell on a clean face, where a film that grows is crowded and rough. Energies are electronic, with no zero-point energy unless they say so. The slab is Mo84, with its lowest 42 atoms held, in a cell of 1.20 nm² by 25 Å, with a dipole correction. Its k-mesh is 2×2 shifted for structures and 3×3 shifted for energies, which are extrapolated from a Gaussian smearing of 0.2 eV. Each energy had a search for lower electronic states. rev-vdW-DF2's also tested for a magnet, and the other methods have spin only where it found one. Wavenumbers are with the slab held still, so by the reduced mass the stretch of a bond to one of its atoms is too low, by up to about half where that atom is much the lighter. Reactants and products are each at their lowest found, and apart, from runs that aren't among those timed here. Atoms count as bonded within 1.22 times the sum of their covalent radii plus 0.1 Å, and hollows of different stacking aren't told apart.", "search": "The learned potential PET-MAD began 18 scans and 40 guesses with the bonds half made, and refined the lowest, which it also tried at 24 other places. Another learned potential climbed from 32 copies of the lowest tops. DFT tried 1 of the lowest paths, and a lower one may exist. Moves between sites and conformers are taken to be faster than the step. One calculator jumped between all these structures, which is the likely cause of any warning on its trajectory's energy.", "known_errors": ["Against 15 barriers of small molecules on Ru, Rh, Ir and NiAl, derived from measurements (three are those of functionals that match molecular beams, one of them RPBE), the mean absolute error was 0.41 eV (46% of the mean size) in rev-vdW-DF2, 0.50 (55%) in r²SCAN+rVV10, 0.35 (39%) in optB88-vdW and 0.16 (18%) in RPBE. On average rev-vdW-DF2 put the 7 from the gas 0.56 eV (77%) too low, the 5 splittings on the surface 0.29 eV (31%) too low and the 3 recombinations 0.28 eV (22%) too high. In rev-vdW-DF2, 29 differences between them of over 0.2 eV (0.87 on average) were 58% off, and 86% had the right sign. So rev-vdW-DF2 missed our pass mark (0.2 eV and 25%, with differences under 50% off and 85% right in sign). RPBE met it. Trends between faces are barely tested. No measured case had a halogen, a precursor or a large ligand, or was on Mo or a silicide.", "No measured case had B, Si, P, a bare cluster or a C–C scission, and the error in an energy of formation grows with each atom.", "A random 162 steps were searched again on PET-MAD alone, about three times as hard and from another seed. In rev-vdW-DF2 its top was over 0.1 eV lower (about 14% of a typical barrier) in 24, and that much higher in 11. Only 10 of the lower ones were converged saddles that lead to the products, and those were at most 0.5 eV lower.", "As a test of the program alone, VASP made r²SCAN+rVV10 single points on the same structures for 1099 steps of smaller fragments without spin. Its barriers differed from our DFT code's by a mean 0.004 eV (0.6% of their mean size), and by at most 0.03."], "outcome": "The top is a saddle that was converged on DFT's forces, with a negative curvature along its mode. DFT relaxations from its two sides gave the structures before and after it. Those could stop at 0.05 eV/Å, so either may be a shelf and no true minimum.", "top_above_the_reactants_eV": {"rev-vdW-DF2": 0.72, "r²SCAN+rVV10": 0.75, "optB88-vdW": 0.69, "RPBE": 0.65, "range": "0.10 eV, 14% of their mean size (0.06 eV without RPBE)"}, "reaction_energy_eV": {"rev-vdW-DF2": 0.58, "r²SCAN+rVV10": 0.63, "optB88-vdW": 0.54, "RPBE": 0.52, "range": "0.11 eV, 19% of their mean size (0.09 eV without RPBE)", "signs": "agree"}, "rates": {"about": "By transition-state theory, at kT/h over the highest in free energy of the top and the two sides, with no tunnelling, diffusion or count of equivalent paths. Where two fragments meet, a constant is per site, and is to be multiplied by both coverages. The adsorbate's atoms vibrate harmonically on a rigid slab, with imaginary modes and those under 50 cm⁻¹ raised to that, which understates the entropy of what is loosely bound.", "°C": [200, 300, 400], "forward": {"rev-vdW-DF2_zero_point_change_to_the_top_eV": -0.05, "rev-vdW-DF2_prefactor_over_the_top_at_300_°C_per_s": "1.1e+13", "log10_rate_constant_per_s": {"rev-vdW-DF2": [5.8, 7.1, 8.0], "r²SCAN+rVV10": [5.5, 6.9, 7.8], "optB88-vdW": [6.2, 7.4, 8.3], "RPBE": [6.6, 7.7, 8.6], "range": [1.1, 0.8, 0.8], "range_without_RPBE": [0.7, 0.5, 0.5]}}, "backward": {"rev-vdW-DF2_zero_point_change_to_the_top_eV": 0.0, "rev-vdW-DF2_prefactor_over_the_top_at_300_°C_per_s": "3.2e+12", "log10_rate_constant_per_s": {"rev-vdW-DF2": [10.9, 11.2, 11.4], "r²SCAN+rVV10": [11.2, 11.4, 11.6], "optB88-vdW": [10.9, 11.2, 11.4], "RPBE": [11.0, 11.3, 11.5], "range": [0.3, 0.2, 0.2], "range_without_RPBE": [0.3, 0.2, 0.2]}}}, "in_rev-vdW-DF2": {"apart": {"CCO*": "C to 4 Mo (×2); O to 1 Mo", "C*": "C to 4 Mo", "CO*": "C to 4 Mo; O to 1 Mo"}, "along_the_path": {"before": {"eV_against_the_top_on_the_structures_mesh": -0.7, "parting_C1–C2_Å": 1.45, "bonded": "C to 4 Mo (×2); O to 1 Mo"}, "top": {"eV_against_the_top_on_the_structures_mesh": 0.0, "parting_C1–C2_Å": 2.15, "bonded": "C to 4 Mo; C to 3 Mo; O to 1 Mo"}, "after": {"eV_against_the_top_on_the_structures_mesh": -0.01, "parting_C1–C2_Å": 2.41, "bonded": "C to 4 Mo; C to 3 Mo; O to 1 Mo"}}, "at_the_top": {"bonds_to_the_slab_Å": {"C1–Mo(s)": [2.06, 2.08, 2.11, 2.17], "C2–Mo(s)": [2.15, 2.19, 2.35], "O3–Mo(s)": [2.14]}, "own_bonds_Å": {"C2–O3": 1.26}, "bader_charge_e": -1.96, "bader_charges_e": {"C1": -1.1, "C2": 0.26, "O3": -1.12}, "work_function_eV": {"clean": 4.27, "with_it": 4.47}, "d_band_centre_of_the_bonded_atoms_when_clean_eV": -0.16, "largest_move_of_a_slab_atom_Å": 0.32, "wavenumbers_cm-1": "78i 240 263 349 367 385 525 538 1365", "structure_Å": "C1 0.00 0.00 0.37; C2 0.57 1.99 0.97; O3 -0.28 2.38 1.81; Mo(s) -0.29 1.01 -1.53; Mo(s) 0.68 -1.62 -0.74; Mo(s) -1.85 -0.85 0.07; Mo(s) 2.01 0.61 0.17; Mo(s) 1.47 3.04 -0.73; Mo(s) -1.14 3.35 0.12"}}, "run_times": ["a search for a fragment's poses with the learned potential PET-MAD (87 atoms): 347 s on 16 vCPUs (AMD EPYC).", "a search for a step's saddles with the learned potential PET-MAD (87 atoms): 519 s on 16 vCPUs (Intel Xeon).", "rev-vdW-DF2 search for a saddle and its ends in our DFT code, with the learned potential PET-MAD choosing the steps (87 atoms): 651 s on 16 vCPUs (Intel Xeon).", "rev-vdW-DF2 relaxation of a slab in our DFT code (84 atoms): 71 s on 16 vCPUs (Intel Xeon).", "rev-vdW-DF2 single point on a slab in our DFT code, with a search for lower electronic states, 3 runs (84 to 87 atoms): 55 to 1,246 s each on 16 vCPUs (AMD EPYC, Intel Xeon).", "r²SCAN+rVV10 single point on a slab in our DFT code, with a search for lower electronic states, 2 runs (84 to 87 atoms): 183 to 213 s each on 16 vCPUs (AMD EPYC).", "optB88-vdW single point on a slab in our DFT code, with a search for lower electronic states, 2 runs (84 to 87 atoms): 81 s each on 16 vCPUs (AMD EPYC, Intel Xeon).", "RPBE single point on a slab in our DFT code, with a search for lower electronic states, 2 runs (84 to 87 atoms): 76 to 168 s each on 16 vCPUs (AMD EPYC, Intel Xeon).", "searches for saddles and their ends with a learned potential, and not DFT (87 atoms): 30 s on one shared H100.", "rev-vdW-DF2 force constants of an adsorbate by finite differences in our DFT code (87 atoms): 446 s on 16 vCPUs (AMD EPYC)."]}